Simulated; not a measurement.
{"formula": "Ba3ZnNb2O9", "space_group": "P-3m1", "property": "point defect", "of": {"defect": "O vacancy", "site": ["O", "6i", 0.1722, 0.8278, 0.6757]}, "method": {"name": "HSE06 supercell at one k-point, with the atoms held where r²SCAN left them after a search in PBEsol, and corrected for its size", "program": "VASP 6.6.1, with our DFT code for the band gap and the permittivities, and pydefect 0.10.1 for the correction", "known_error": "Seven anion vacancies' levels were 0.5 eV from measured ones on average."}, "notes": ["The remaining notes are on the crystal's structure and ground state.", "In a wide-gap oxide of Ti, V, Nb, Ta, Mo or W, the gap in r²SCAN is typically 0 to 15% below the measured edge of absorption, by our tests."], "caution": "Some of these results are doubtful; see the notes after them.", "values": {"host_band_gap_eV": 4.35, "stable_charges": [2, 1, 0], "further_charges_may_be_stable": true, "transition_levels": [{"charges": "+2/+1", "above_valence_band_eV": 3.67, "below_conduction_band_eV": 0.68}, {"charges": "+1/0", "above_valence_band_eV": 3.78, "below_conduction_band_eV": 0.57}]}, "structure": {"cell": {"a": 5.789, "c": 7.11}, "sites": [["Ba", "1a", 0, 0, 0], ["Ba", "2d", "1/3", "2/3", 0.3352], ["Zn", "1b", 0, 0, 0.5], ["Nb", "2d", "1/3", "2/3", 0.8227], ["O", "3e", 0.5, 0, 0], ["O", "6i", 0.1722, 0.8278, 0.6757]], "relaxed_in": "r²SCAN", "starting_structure": "a calculated one from the Materials Project"}, "ground_state": {"method": "r²SCAN", "program": "our DFT code", "energy_above_hull_meV_per_atom": 0, "magnetic_order": "none"}, "notes_on_the_results": {"notes": ["Charges from +2 to 0 were calculated, in a supercell of 90 atoms whose images lie 10.0 Å apart. There, at one mean-value k-point, away from Γ, VASP relaxed eight defect structures with PBEsol, and then, with r²SCAN, the best at each charge that the defect held. A relaxation stops, often at its first step in the second functional, once it is predicted to gain under 4 meV more in the first or 8 meV in the second, and that gain is counted. One that runs out of steps may have up to 50 meV left. The size correction (after Kumagai and Oba) uses a static permittivity of 36 to 60 by axis. Of two sites it is on the one that is lowest at a charge of +2, by 0.62 eV in PBEsol. Its other charges were started only there, and on another site its levels may differ.", "VASP then ran HSE06 on four of the defect's structures and on the perfect cell, with the atoms held. Those are the states that were stable in r²SCAN or might become so, and the hybrid hasn't tested any other charge. The valence-band top is the perfect cell's highest level, moved by r²SCAN's step from its k-point to the true top, and the gap of 4.4 eV is HSE06's by our DFT code.", "As the Fermi level rises through the gap, the defect's charge goes from +2 to +1, then 0. (+2/+1) lies 3.67 eV above the valence-band top and 0.68 eV below the conduction-band bottom. (+1/0) lies 3.78 eV above the valence-band top and 0.57 eV below the conduction-band bottom. No negative state was found to be stable in the gap.", "Counting from the valence-band top, the study from r²SCAN's energies, in the same gap, has (+2/+1) at 3.63 eV; (+1/0) at 3.80 eV.", "At a charge of +2, its nearest Nb (at first 1.92 Å away) moves about 0.25 Å outwards, and its nearest Zn (at first 2.13 Å away) moves about 0.2 Å outwards. At a charge of +1, with one unpaired electron and 52% of the atoms' spin on one Nb, its nearest Nb (at first 1.92 Å away) moves about 0.1 Å outwards, and its nearest Zn (at first 2.13 Å away) moves about 0.1 Å outwards. At a charge of 0, its nearest Nb (at first 1.92 Å away) moves about 0.05 Å outwards, and its nearest Zn (at first 2.13 Å away) moves about 0.75 Å inwards.", "No run was made at a negative charge, since the search stops where PBEsol shows no level of the defect's own for more electrons, so such a state isn't ruled out.", "The charge +1 is stable by only 0.05 eV, which is within this method's error, so it may not be stable at all. In such a compound of Nb, HSE06's gap may be too wide as well as too narrow, and the levels' depths err with it."]}, "run_times": {"this_property": ["Our DFT code, r²SCAN single point (15 atoms, 4×4×4 k-mesh): 7 s on 4 vCPUs (AMD EPYC).", "Our DFT code, HSE06 single point with band energies (15 atoms, 36 k-points, bands at 2 k-points): 39 s on 16 vCPUs (AMD EPYC).", "Our DFT code, r²SCAN single point with band energies (15 atoms, 100 k-points, bands at 4 k-points): 12 s on 4 vCPUs (AMD EPYC).", "Our DFT code, r²SCAN DFPT Γ-point phonons, permittivity and Born charges with their ground state (15 atoms, 4×4×4 k-mesh, further k-points of its own for the field's response): 24 s on 16 vCPUs (AMD EPYC).", "pydefect, finite-size charge corrections, 13 runs: 2 to 5 s each on 4 vCPUs, summing to 42 s.", "Its runs, timed or not, include those on the perfect crystal, and the semilocal search for the defect's structures."]}}